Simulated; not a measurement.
{"material": "amorphous La₀.₅Sc₀.₅O₀.₉₁N₀.₃₉ on GaN", "family": "amorphous insulators on GaN and silicon carbide", "design": {"channel": "GaN", "host": "La", "guest": "Sc", "share": 0.5, "nitrogen": 0.3}, "what": "one cell of amorphous La₀.₅Sc₀.₅O₀.₉₁N₀.₃₉", "formula": "La21Sc21N16O39", "method": "Quenched from the melt with the learned potential PET-MAD, which also gave the vibrations, and relaxed with its cell in r²SCAN (our DFT code). The gap with vibrations is from one snapshot, so its difference from the gap at rest is noisy. A gap is at Γ. It passes over one filled level for every 20 anions, and up to as many empty ones that are spread over fewer than ten atoms. The optical permittivity is from r²SCAN in VASP.", "check_against_measurements": {"summary": "Barriers for holes were compared with 18 photoemission values from three groups, mostly of simple oxides on GaN. A change of insulator within one group's values was 0.63 eV off, against 1.03 eV for predicting no change, but among the metal oxides alone it was hardly better than predicting no change. Barriers for electrons failed the same check (1.6 eV off, no better than no change), and oxynitrides, the interface's own dipole and the other properties are unchecked.", "properties": {"barrier for holes": {"bar": "missed, with an error in a change of 0.63 eV, where 0.5 was allowed and predicting no change gives 1.03", "least_change_taken_as_resolved": "0.65 eV"}}, "failed": {"barrier for electrons": "an error in a change of 1.63 eV, against a bar of 0.50 and 1.60 for predicting no change"}}, "known_limit": "Against 12 measured cases on GaN and SiC, ten of this method's conduction edges were within about 0.8 eV, as often high as low. MgO's was about 3 eV too low, and that of an oxide of Al and Ti 1.5 eV too high. So a change in the barrier for electrons between insulators was no better than predicting none.", "caveats": ["By our own rule, a cell is partly crystallised if its cations' strongest Bragg peak is over half a perfect crystal's. Glassy ones have 0.15 to 0.4 of it, and some lie between.", "The hybrid's gaps of these glasses can miss those of real films by about 2 eV either way. Silica's is 9.9 eV against a measured 8.9 (Afanas'ev and Stesmans, 2000), and MgO's barriers on GaN are 2.3 eV for holes and 0.1 for electrons, against a measured 1.2 and 2.8 (Supardan and colleagues, 2019)."], "quench_ps": 13.8, "partly_crystallised": false, "density_g_cm3": 4.954, "optical_permittivity_zz": 4.955, "gap_ev": {"r2scan": 2.58, "hse06": 3.283, "dielectric_dependent_pbe0": 3.67, "dielectric_dependent_pbe0_with_vibrations": 3.6}, "cations": {"La": {"anions_around": 5.81, "median_bond_angstrom": 2.471}, "Sc": {"anions_around": 5.19, "median_bond_angstrom": 2.121}}, "largest_force_left_ev_angstrom": 0.03, "structure_from_learned_potential": {"lattice_angstrom": [[11.663, 0.0, 0.0], [0.0, 11.663, 0.0], [0.0, 0.0, 11.663]], "sites_fractional": [["O", 0.5486, 0.4651, 0.95], ["N", 0.8553, 0.9673, 0.1385], ["O", 0.3192, 0.4388, 0.8374], ["N", 0.0438, 0.3237, 0.5028], ["La", 0.3814, 0.5314, 0.5437], ["Sc", 0.227, 0.5862, 0.1076], ["O", 0.5117, 0.2266, 0.3944], ["La", 0.1274, 0.3289, 0.8644], ["La", 0.4078, 0.0934, 0.9605], ["O", 0.6416, 0.9056, 0.6718], ["O", 0.044, 0.5558, 0.7513], ["La", 0.9299, 0.5716, 0.9531], ["N", 0.8125, 0.8797, 0.434], ["O", 0.4956, 0.2679, 0.0876], ["O", 0.4508, 0.3608, 0.6178], ["La", 0.2385, 0.6283, 0.8201], ["Sc", 0.0709, 0.1763, 0.607], ["O", 0.4269, 0.6046, 0.3668], ["La", 0.7935, 0.5164, 0.3132], ["Sc", 0.6611, 0.5527, 0.0599], ["N", 0.8109, 0.1958, 0.2411], ["O", 0.0302, 0.2691, 0.0468], ["Sc", 0.8758, 0.3108, 0.114], ["N", 0.8975, 0.7769, 0.661], ["Sc", 0.7496, 0.7769, 0.751], ["La", 0.6611, 0.2751, 0.9238], ["Sc", 0.6272, 0.0021, 0.8212], ["N", 0.8229, 0.1793, 0.9953], ["La", 0.6162, 0.9077, 0.4583], ["O", 0.3166, 0.4436, 0.1406], ["O", 0.7792, 0.9049, 0.8664], ["Sc", 0.866, 0.0006, 0.5514], ["Sc", 0.37, 0.2868, 0.7556], ["La", 0.8898, 0.4143, 0.6181], ["La", 0.1015, 0.488, 0.3961], ["Sc", 0.497, 0.7993, 0.6949], ["Sc", 0.3945, 0.383, 0.9967], ["N", 0.4698, 0.8849, 0.8464], ["La", 0.1895, 0.261, 0.1562], ["N", 0.3559, 0.9341, 0.0868], ["O", 0.1235, 0.524, 0.9883], ["Sc", 0.4425, 0.8062, 0.0035], ["Sc", 0.8937, 0.1371, 0.823], ["La", 0.9995, 0.8769, 0.814], ["La", 0.4246, 0.016, 0.2526], ["O", 0.7832, 0.4224, 0.0197], ["O", 0.7066, 0.3826, 0.7362], ["O", 0.025, 0.046, 0.9136], ["O", 0.9798, 0.7597, 0.9772], ["O", 0.9701, 0.2703, 0.747], ["O", 0.297, 0.7035, 0.0023], ["N", 0.6122, 0.51, 0.221], ["N", 0.4965, 0.1657, 0.7862], ["O", 0.4032, 0.8668, 0.5694], ["N", 0.9652, 0.0827, 0.4239], ["Sc", 0.0414, 0.6689, 0.6212], ["La", 0.6275, 0.236, 0.6234], ["O", 0.4743, 0.8359, 0.3243], ["O", 0.9675, 0.3937, 0.2603], ["Sc", 0.9701, 0.0879, 0.0654], ["O", 0.1816, 0.6835, 0.2364], ["N", 0.933, 0.5866, 0.4913], ["N", 0.2243, 0.2128, 0.7029], ["O", 0.9688, 0.0448, 0.6854], ["Sc", 0.8108, 0.7188, 0.5086], ["Sc", 0.723, 0.0868, 0.1169], ["O", 0.6872, 0.6798, 0.3823], ["O", 0.4168, 0.6409, 0.7156], ["Sc", 0.8471, 0.0026, 0.3091], ["O", 0.2333, 0.9156, 0.3036], ["O", 0.2938, 0.406, 0.4076], ["O", 0.1971, 0.6215, 0.5297], ["O", 0.6494, 0.684, 0.6391], ["N", 0.2025, 0.0588, 0.5226], ["O", 0.6418, 0.0318, 0.2796], ["O", 0.7332, 0.136, 0.7651], ["La", 0.3196, 0.2289, 0.4887], ["La", 0.4675, 0.3888, 0.269], ["O", 0.712, 0.0868, 0.5038], ["Sc", 0.5555, 0.6758, 0.2748], ["N", 0.2772, 0.25, 0.9783], ["La", 0.2982, 0.7673, 0.406], ["O", 0.5769, 0.7236, 0.0933], ["La", 0.1699, 0.8687, 0.1234], ["La", 0.2718, 0.9794, 0.6788], ["Sc", 0.6807, 0.194, 0.3664], ["La", 0.594, 0.5384, 0.7708], ["N", 0.7746, 0.3313, 0.4589], ["O", 0.1583, 0.7958, 0.719], ["O", 0.6049, 0.056, 0.9931], ["O", 0.2768, 0.1567, 0.3052], ["La", 0.7808, 0.8082, 0.0496], ["O", 0.7341, 0.6469, 0.8784], ["O", 0.1026, 0.0626, 0.1753], ["Sc", 0.9226, 0.2587, 0.3807], ["Sc", 0.1367, 0.0495, 0.361], ["O", 0.8162, 0.6243, 0.1224]]}, "structure_after_r2scan": {"lattice_angstrom": [[11.473, 0.069, 0.528], [0.069, 11.87, 0.391], [0.528, 0.391, 11.628]], "sites_fractional": [["O", 0.5468, 0.4837, 0.9727], ["N", 0.8473, 0.9629, 0.1398], ["O", 0.3749, 0.4556, 0.8072], ["N", 0.0408, 0.3263, 0.4983], ["La", 0.3823, 0.5126, 0.5444], ["Sc", 0.2036, 0.5737, 0.0892], ["O", 0.5105, 0.2493, 0.377], ["La", 0.1048, 0.3174, 0.8515], ["La", 0.4052, 0.1018, 0.9798], ["O", 0.6702, 0.9196, 0.669], ["O", 0.018, 0.5292, 0.7452], ["La", 0.9271, 0.573, 0.9387], ["N", 0.8299, 0.8902, 0.4283], ["O", 0.4891, 0.2704, 0.0639], ["O", 0.4492, 0.3329, 0.6033], ["La", 0.2523, 0.6313, 0.8063], ["Sc", 0.0603, 0.1715, 0.6032], ["O", 0.4156, 0.6328, 0.3936], ["La", 0.7928, 0.5254, 0.3135], ["Sc", 0.6606, 0.5663, 0.0662], ["N", 0.8241, 0.1819, 0.2451], ["O", 0.0367, 0.245, 0.0446], ["Sc", 0.8804, 0.3006, 0.1151], ["N", 0.9099, 0.7827, 0.6551], ["Sc", 0.7608, 0.7857, 0.7585], ["La", 0.6701, 0.2909, 0.9315], ["Sc", 0.6228, 0.9989, 0.8266], ["N", 0.8248, 0.1789, 0.9985], ["La", 0.6253, 0.9203, 0.4415], ["O", 0.2961, 0.4365, 0.1317], ["O", 0.7892, 0.9197, 0.8612], ["Sc", 0.8503, 0.9955, 0.5588], ["Sc", 0.3642, 0.2806, 0.7601], ["La", 0.888, 0.4128, 0.6185], ["La", 0.1125, 0.5017, 0.388], ["Sc", 0.5211, 0.8111, 0.6882], ["Sc", 0.3872, 0.3932, 0.9806], ["N", 0.4927, 0.8627, 0.8491], ["La", 0.1749, 0.2689, 0.162], ["N", 0.3382, 0.9187, 0.0902], ["O", 0.1275, 0.5125, 0.961], ["Sc", 0.4384, 0.7955, 0.0095], ["Sc", 0.8769, 0.116, 0.827], ["La", 0.0198, 0.8806, 0.788], ["La", 0.4154, 0.9984, 0.2464], ["O", 0.7873, 0.4211, 0.0271], ["O", 0.6862, 0.3952, 0.7386], ["O", 0.0311, 0.0415, 0.9016], ["O", 0.9767, 0.7571, 0.9502], ["O", 0.9564, 0.2559, 0.7448], ["O", 0.3032, 0.6845, 0.991], ["N", 0.6106, 0.519, 0.2379], ["N", 0.4629, 0.1315, 0.7806], ["O", 0.4311, 0.9077, 0.5809], ["N", 0.9734, 0.0934, 0.4414], ["Sc", 0.0372, 0.6545, 0.6207], ["La", 0.6307, 0.2418, 0.6231], ["O", 0.4799, 0.8433, 0.3404], ["O", 0.9925, 0.3747, 0.2407], ["Sc", 0.9747, 0.0773, 0.0575], ["O", 0.1338, 0.6503, 0.2204], ["N", 0.9357, 0.5897, 0.4945], ["N", 0.2207, 0.2232, 0.696], ["O", 0.9504, 0.0422, 0.683], ["Sc", 0.8154, 0.7262, 0.5083], ["Sc", 0.7188, 0.0787, 0.1256], ["O", 0.6938, 0.6889, 0.3847], ["O", 0.4216, 0.6656, 0.675], ["Sc", 0.8974, 0.0135, 0.3017], ["O", 0.2244, 0.8914, 0.3364], ["O", 0.3021, 0.4096, 0.3962], ["O", 0.1973, 0.6056, 0.5373], ["O", 0.6695, 0.6997, 0.647], ["N", 0.2079, 0.0532, 0.5411], ["O", 0.6119, 0.0529, 0.2812], ["O", 0.7155, 0.1496, 0.7802], ["La", 0.3194, 0.231, 0.4818], ["La", 0.4657, 0.3893, 0.2445], ["O", 0.7019, 0.0936, 0.5009], ["Sc", 0.5531, 0.6843, 0.2903], ["N", 0.2805, 0.264, 0.95], ["La", 0.3075, 0.7892, 0.4863], ["O", 0.5737, 0.7279, 0.1046], ["La", 0.1562, 0.8469, 0.1635], ["La", 0.3015, 0.0173, 0.7064], ["Sc", 0.6798, 0.1989, 0.3627], ["La", 0.5829, 0.5539, 0.7803], ["N", 0.772, 0.3342, 0.4545], ["O", 0.1731, 0.775, 0.6948], ["O", 0.6, 0.0412, 0.0074], ["O", 0.2669, 0.1482, 0.2968], ["La", 0.7856, 0.8134, 0.0473], ["O", 0.7327, 0.6523, 0.8874], ["O", 0.0663, 0.0288, 0.2064], ["Sc", 0.929, 0.2629, 0.3842], ["Sc", 0.1427, 0.0387, 0.3842], ["O", 0.8171, 0.6243, 0.1208]]}, "run_times": ["r²SCAN and HSE06 on the channel's crystal in our DFT code (4 atoms): 11 s on 16 vCPUs (Intel Xeon).", "melt, quench and vibrations of the glass with PET-MAD, 6 runs (97 atoms): 1,672 to 2,139 s each on 4 vCPUs (AMD EPYC).", "r²SCAN relaxation of the glass in our DFT code, 6 runs (97 atoms): 268 to 889 s each on 16 vCPUs (AMD EPYC).", "levels of the glass in our DFT code, once with HSE06 and twice with dielectric-dependent PBE0, 6 runs (97 atoms): 283 to 752 s each on 16 vCPUs (AMD EPYC).", "melt and quench of the insulator on the channel with PET-MAD, 10 runs (282 atoms): 1,044 to 1,842 s each on 16 vCPUs (AMD EPYC, Intel Xeon).", "r²SCAN relaxation of the stack in our DFT code, 10 runs (372 atoms): 539 to 1,372 s each on 16 vCPUs (AMD EPYC, Intel Xeon)."]}